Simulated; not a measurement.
{"formula": "Pd8AgGa2", "space_group": "C2/m", "property": "optical response and colour of a metal", "method": {"name": "r²SCAN", "program": "dft", "known_error": "In our tests on 21 metals, its reflectance near 633 nm missed the measured one by 4 percentage points in the median, but by 19 to 28 in copper, TiN and AuAl₂, and in an earlier test by 38 in VN."}, "notes": ["The spectrum is that of independent particles, without local fields or spin–orbit coupling. The free electrons' damping isn't calculated, but taken as 0.1 eV. The transitions between bands are smeared by 0.1 eV, and their lifetimes, which would smooth peaks and dips, are left out.", "A reflectance is a flat surface's at normal incidence, and the colour is that of its mirror reflection in daylight. They and ε are means over polarisations. The film is free-standing and has that mean ε, and the sunlight is AM1.5G. The sphere is far smaller than the wavelength, and a value for a range is a mean over photon energy.", "The lowest plasmon is taken as the first energy at which ε₁ rises through zero with an ε₂ under 2, or under 5 if that zero is sharp."], "values": {"unscreened_plasma_energy_of_free_electrons_eV": 5.1, "least_unscreened_plasma_energy_over_polarisations_eV": 4.51, "polarisation_of_plasmon_and_onset": "in the direction in which the crystal conducts best", "lowest_plasmon_eV": null, "interband_onset_eV": null, "reflectance_percent": {"450 nm": 54, "550 nm": 58, "633 nm": 61, "650 nm": 61}, "permittivity_at_633_nm": {"ε1": -7.3, "ε2": 17}, "interband_ε2": {"0.5 eV": 75, "0.75 eV": 49, "1 eV": 35, "1.25 eV": 27, "1.5 eV": 22, "2 eV": 17, "3 eV": 11, "5 eV": 5.6}, "plasmonic_quality_−ε1/ε2_at_633_nm": 0.42, "colour_CIELAB": {"L*": 81, "a*": 1, "b*": 4, "C*": 4}, "sunlight_absorbed_by_an_opaque_piece_percent": 34, "daylight_through_a_10_nm_film_percent": 27, "width_of_hyperbolic_range_eV": 0.0, "absorption_of_a_small_sphere_in_water_um2_per_um3": {"400 to 700 nm": 19, "700 to 1350 nm": 4.8}, "mean_interband_ε2_from_800_to_2500_nm": 39}, "structure": {"cell": {"a": 17.477, "b": 2.869, "c": 6.873, "beta": 104.61}, "sites": [["Pd", "4i", 0.0947, 0, 0.7246], ["Pd", "4i", 0.1801, 0, 0.4394], ["Pd", "4i", 0.3425, 0, 0.922], ["Pd", "4i", 0.4552, 0, 0.6394], ["Ag", "2a", 0, 0, 0], ["Ga", "4i", 0.2816, 0, 0.2302]], "relaxed_in": "r²SCAN", "starting_structure": "a calculated one from the Alexandria database"}, "ground_state": {"method": "r²SCAN", "program": "dft", "energy_above_hull_meV_per_atom": 60, "magnetic_order": "none"}, "notes_on_the_results": {"notes": ["The free electrons' plasma energy is 5.10 eV (5.8 along b, 4.9 at 6° from c and 4.5 nearly perpendicular to the bc plane). The plasmon is given for light polarised in the direction in which the crystal conducts best. That polarisation's ε₁ first rises through zero at 6.63 eV, but with an ε₂ of 4.0 that is too damped to count as a plasmon. With such a loss a zero counts only if its width is under a fifth of its energy, and this one's width is 4.74 eV. That polarisation has no plasmon up to 24 eV.", "For light polarised in the direction in which the crystal conducts best, the ε₂ of the transitions between bands is already over 1 at 0.3 eV, the lowest energy that is looked at, so no onset is given.", "At 633 nm, depending on the polarisation, the reflectance runs from 59 to 62%, a contrast of 3 points.", "The absorption of a small sphere of it in water has no strong, clear peak between 0.5 and 5 eV, but rises to 82 μm² per μm³ by 5 eV. The sphere's plasmon needs ε₁ near −3.5 and a small ε₂.", "From 7.27 eV to 8 eV, the highest that is looked at, ε₁ is negative for one polarisation and positive for another, and that is the widest of several such stretches. But to count as hyperbolic it has to be larger in size than ε₂ in both, and no such range is 0.05 eV wide. Within that stretch it comes nearest at 7.89 eV, where ε is −0.20 + 3.0i along b and 0.19 + 2.8i at 16° from c."]}, "run_times": {"this_property": ["r²SCAN single point with independent-particle optics (11 atoms, 405 k-points, 189 bands, k·p interpolation between the k-points): 2.1 min on 16 vCPUs (Intel Xeon)."]}}